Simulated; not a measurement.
{"material": "amorphous Hf₀.₉Ti₀.₁O₂ on Ga₂AsSb", "family": "amorphous insulators on silicon, germanium and other cubic channels", "design": {"channel": "Ga2AsSb", "host": "Hf", "guest": "Ti", "share": 0.1, "nitrogen": 0}, "what": "one cell of amorphous Hf₀.₉Ti₀.₁O₂", "formula": "Hf30Ti3O66", "method": "Quenched from the melt with the learned potential PET-MAD, which also gave the vibrations, and relaxed with its cell in r²SCAN (our DFT code). The gap with vibrations is from one snapshot, so its difference from the gap at rest is noisy. A gap is at Γ. It passes over one filled level for every 20 anions, and up to as many empty ones that are spread over fewer than ten atoms. The optical permittivity is from r²SCAN in VASP.", "check_against_measurements": {"summary": "This method failed its check, against internal photoemission from one group on 12 channels and photoemission from seven groups on silicon. Between channels, a change in the insulator's conduction edge over the channel's valence edge was 0.68 eV off (root mean square), where 0.5 was allowed and predicting no change gives 0.70. A change of insulator was 0.69 eV off for electrons, against 0.64, and 0.87 for holes, against 0.92. Without silica, both were about twice as far off as predicting no change. Against internal photoemission, the conduction edges of insulators other than silica lay 0.5 eV too low on silicon, on average, and 0.5 eV too high on germanium. Barriers for holes were 0.7 eV too high on average, and Al₂O₃'s and HfO₂'s on silicon 0.9 to 2.3 eV too high. Nine of the alloy channels weren't compared, SiGe among them. The channel's gap, which the barrier for electrons subtracts, is unchecked, as are the density, the permittivity and the bonds.", "properties": {}}, "caveats": ["By our own rule, a cell is partly crystallised if its cations' strongest Bragg peak is over half a perfect crystal's. Glassy ones have 0.15 to 0.4 of it, and some lie between.", "The hybrid's gaps of these glasses can miss those of real films by about 2 eV either way. Silica's is 9.9 eV against a measured 8.9 (Afanas'ev and Stesmans, 2000)."], "quench_ps": 14.1, "partly_crystallised": false, "density_g_cm3": 8.08, "optical_permittivity_zz": 4.014, "gap_ev": {"r2scan": 3.941, "hse06": 5.222, "dielectric_dependent_pbe0": 5.989, "dielectric_dependent_pbe0_with_vibrations": 6.001}, "cations": {"Hf": {"anions_around": 6.233, "median_bond_angstrom": 2.099}, "Ti": {"anions_around": 5.333, "median_bond_angstrom": 1.941}}, "largest_force_left_ev_angstrom": 0.05, "structure_from_learned_potential": {"lattice_angstrom": [[11.055, 0.0, 0.0], [0.0, 11.055, 0.0], [0.0, 0.0, 11.055]], "sites_fractional": [["O", 0.2336, 0.9521, 0.8156], ["O", 0.0967, 0.5499, 0.0156], ["O", 0.977, 0.9117, 0.9399], ["Hf", 0.7093, 0.6308, 0.3741], ["Hf", 0.5346, 0.7268, 0.6438], ["O", 0.8902, 0.6875, 0.0293], ["Hf", 0.6739, 0.1597, 0.6064], ["Hf", 0.5711, 0.2455, 0.2419], ["O", 0.2774, 0.4018, 0.9444], ["O", 0.507, 0.0865, 0.6023], ["Hf", 0.368, 0.8673, 0.1512], ["O", 0.7702, 0.4719, 0.4828], ["O", 0.0076, 0.3334, 0.8357], ["Hf", 0.1065, 0.3545, 0.0039], ["O", 0.7632, 0.2228, 0.956], ["O", 0.0764, 0.896, 0.163], ["O", 0.832, 0.5448, 0.2567], ["Ti", 0.143, 0.5756, 0.3173], ["O", 0.4215, 0.2411, 0.8094], ["O", 0.0658, 0.042, 0.6236], ["Hf", 0.312, 0.7417, 0.4534], ["Hf", 0.8592, 0.0618, 0.9619], ["O", 0.05, 0.2808, 0.5353], ["O", 0.2205, 0.1907, 0.7358], ["O", 0.2075, 0.8399, 0.5961], ["O", 0.949, 0.2169, 0.324], ["O", 0.2981, 0.3054, 0.4608], ["O", 0.2955, 0.0764, 0.5297], ["Hf", 0.5806, 0.2096, 0.9115], ["O", 0.8289, 0.9129, 0.2417], ["Hf", 0.8326, 0.3724, 0.872], ["O", 0.4958, 0.9469, 0.2613], ["Hf", 0.0476, 0.2111, 0.6966], ["O", 0.6887, 0.0888, 0.2381], ["Hf", 0.2792, 0.767, 0.7581], ["Hf", 0.2834, 0.5767, 0.0189], ["Hf", 0.3679, 0.2158, 0.6213], ["O", 0.9822, 0.961, 0.408], ["O", 0.4616, 0.3958, 0.305], ["Hf", 0.8469, 0.3673, 0.3548], ["O", 0.9356, 0.8253, 0.6733], ["O", 0.5268, 0.5824, 0.4116], ["Hf", 0.4426, 0.0049, 0.4354], ["Hf", 0.1527, 0.9774, 0.478], ["Hf", 0.4248, 0.4439, 0.4895], ["Hf", 0.0614, 0.7691, 0.0184], ["O", 0.4523, 0.82, 0.786], ["O", 0.9446, 0.0891, 0.8017], ["O", 0.1606, 0.104, 0.3274], ["O", 0.7987, 0.5182, 0.7774], ["O", 0.3731, 0.7197, 0.2714], ["O", 0.2519, 0.5199, 0.1996], ["O", 0.2508, 0.7559, 0.0468], ["O", 0.3562, 0.6699, 0.618], ["O", 0.0399, 0.6621, 0.202], ["O", 0.6643, 0.0806, 0.7893], ["Hf", 0.8328, 0.0769, 0.3513], ["Hf", 0.1217, 0.0897, 0.1458], ["O", 0.4917, 0.1624, 0.3769], ["O", 0.7511, 0.0031, 0.5159], ["Hf", 0.5869, 0.9224, 0.8683], ["O", 0.7596, 0.2214, 0.4522], ["O", 0.6918, 0.6771, 0.5609], ["O", 0.1351, 0.2843, 0.1736], ["O", 0.4527, 0.5577, 0.0934], ["O", 0.4698, 0.0493, 0.9141], ["O", 0.2818, 0.0166, 0.078], ["O", 0.6693, 0.8403, 0.719], ["O", 0.5548, 0.3215, 0.5792], ["O", 0.1149, 0.7535, 0.8385], ["O", 0.3425, 0.4049, 0.6559], ["O", 0.2918, 0.9102, 0.3684], ["O", 0.5977, 0.3857, 0.8573], ["O", 0.8501, 0.7455, 0.4208], ["O", 0.6539, 0.7427, 0.25], ["O", 0.7176, 0.3444, 0.2419], ["O", 0.5363, 0.5431, 0.6856], ["Hf", 0.9719, 0.8162, 0.2983], ["Hf", 0.0449, 0.9244, 0.7683], ["O", 0.043, 0.4492, 0.3468], ["O", 0.1274, 0.7296, 0.3956], ["O", 0.1483, 0.1739, 0.9721], ["O", 0.774, 0.2927, 0.7007], ["Hf", 0.6953, 0.4577, 0.6476], ["O", 0.7191, 0.9494, 0.9987], ["Hf", 0.4227, 0.4392, 0.81], ["Hf", 0.2954, 0.0998, 0.8939], ["Ti", 0.4195, 0.5534, 0.2494], ["Hf", 0.6529, 0.9057, 0.1749], ["O", 0.4802, 0.833, 0.5044], ["O", 0.9478, 0.1048, 0.1046], ["O", 0.9158, 0.41, 0.0377], ["O", 0.3432, 0.607, 0.8479], ["Hf", 0.1346, 0.2788, 0.3729], ["O", 0.5162, 0.2286, 0.0751], ["O", 0.5143, 0.8513, 0.0462], ["Ti", 0.9254, 0.5606, 0.1153], ["Hf", 0.7945, 0.8341, 0.5782], ["O", 0.2857, 0.5538, 0.419]]}, "structure_after_r2scan": {"lattice_angstrom": [[10.98, 0.188, 0.105], [0.188, 11.323, 0.166], [0.105, 0.166, 10.841]], "sites_fractional": [["O", 0.2268, 0.9536, 0.8216], ["O", 0.101, 0.5459, 0.0245], ["O", 0.9751, 0.914, 0.9502], ["Hf", 0.7159, 0.6318, 0.3782], ["Hf", 0.5332, 0.7224, 0.6472], ["O", 0.8957, 0.6892, 0.0269], ["Hf", 0.6754, 0.152, 0.5995], ["Hf", 0.5712, 0.2463, 0.2368], ["O", 0.2807, 0.4039, 0.9468], ["O", 0.5077, 0.0841, 0.5977], ["Hf", 0.3677, 0.8653, 0.1516], ["O", 0.7628, 0.465, 0.4811], ["O", 0.0067, 0.3331, 0.8375], ["Hf", 0.1082, 0.3574, 0.0015], ["O", 0.7592, 0.2168, 0.9598], ["O", 0.0888, 0.8965, 0.1651], ["O", 0.8332, 0.5409, 0.2558], ["Ti", 0.1476, 0.5789, 0.3239], ["O", 0.4152, 0.239, 0.8081], ["O", 0.0541, 0.05, 0.6241], ["Hf", 0.3075, 0.7463, 0.4573], ["Hf", 0.858, 0.0593, 0.9788], ["O", 0.0488, 0.2863, 0.5345], ["O", 0.2136, 0.189, 0.734], ["O", 0.2018, 0.8491, 0.6024], ["O", 0.9541, 0.2251, 0.3234], ["O", 0.3016, 0.3103, 0.4577], ["O", 0.2946, 0.0785, 0.5319], ["Hf", 0.5766, 0.2018, 0.9056], ["O", 0.8311, 0.9102, 0.2385], ["Hf", 0.8303, 0.3658, 0.8814], ["O", 0.4938, 0.9434, 0.2595], ["Hf", 0.038, 0.2135, 0.6975], ["O", 0.6879, 0.0881, 0.2239], ["Hf", 0.278, 0.7709, 0.7672], ["Hf", 0.2887, 0.5742, 0.0218], ["Hf", 0.3658, 0.2159, 0.6164], ["O", 0.9869, 0.9687, 0.3997], ["O", 0.4696, 0.3996, 0.306], ["Hf", 0.8402, 0.3653, 0.3465], ["O", 0.9289, 0.8391, 0.6758], ["O", 0.5325, 0.5812, 0.4062], ["Hf", 0.4418, 0.0036, 0.4351], ["Hf", 0.1519, 0.9882, 0.4813], ["Hf", 0.4296, 0.4462, 0.4928], ["Hf", 0.0649, 0.7734, 0.0245], ["O", 0.4508, 0.8184, 0.7919], ["O", 0.9463, 0.0924, 0.8174], ["O", 0.1686, 0.1132, 0.3305], ["O", 0.7897, 0.505, 0.7787], ["O", 0.3712, 0.7209, 0.2726], ["O", 0.2608, 0.5237, 0.207], ["O", 0.2579, 0.7529, 0.0377], ["O", 0.3528, 0.6778, 0.6246], ["O", 0.0413, 0.668, 0.2048], ["O", 0.6641, 0.0772, 0.784], ["Hf", 0.8392, 0.0827, 0.329], ["Hf", 0.1247, 0.0928, 0.1521], ["O", 0.4858, 0.1566, 0.3667], ["O", 0.7494, 0.0009, 0.5062], ["Hf", 0.5855, 0.9193, 0.8668], ["O", 0.7526, 0.2167, 0.4364], ["O", 0.6919, 0.6802, 0.5609], ["O", 0.1374, 0.2885, 0.172], ["O", 0.461, 0.5607, 0.0914], ["O", 0.4675, 0.0474, 0.9106], ["O", 0.2827, 0.0166, 0.0796], ["O", 0.6658, 0.8352, 0.7185], ["O", 0.5529, 0.312, 0.5788], ["O", 0.1091, 0.7571, 0.841], ["O", 0.3342, 0.4026, 0.6547], ["O", 0.2892, 0.9123, 0.3694], ["O", 0.595, 0.3742, 0.8432], ["O", 0.8563, 0.7437, 0.4223], ["O", 0.6592, 0.7438, 0.2513], ["O", 0.72, 0.3403, 0.2259], ["O", 0.5283, 0.5324, 0.6666], ["Hf", 0.9789, 0.8206, 0.3041], ["Hf", 0.0396, 0.9294, 0.7705], ["O", 0.0506, 0.4554, 0.3468], ["O", 0.1269, 0.7286, 0.403], ["O", 0.1444, 0.1758, 0.9771], ["O", 0.7834, 0.2803, 0.6956], ["Hf", 0.6919, 0.4387, 0.6512], ["O", 0.718, 0.9496, 0.9959], ["Hf", 0.4165, 0.4339, 0.8055], ["Hf", 0.2903, 0.0974, 0.8923], ["Ti", 0.4296, 0.5577, 0.2516], ["Hf", 0.6541, 0.9043, 0.1749], ["O", 0.4796, 0.832, 0.5075], ["O", 0.9419, 0.0977, 0.1307], ["O", 0.9162, 0.4148, 0.0384], ["O", 0.3475, 0.6033, 0.8467], ["Hf", 0.1383, 0.2863, 0.3714], ["O", 0.5099, 0.2297, 0.0712], ["O", 0.5172, 0.849, 0.0455], ["Ti", 0.9333, 0.5636, 0.1143], ["Hf", 0.791, 0.8352, 0.5755], ["O", 0.2911, 0.5603, 0.428]]}, "run_times": ["r²SCAN and HSE06 on the channel's crystal in our DFT code (8 atoms): 91 s on 16 vCPUs (AMD EPYC).", "melt, quench and vibrations of the glass with PET-MAD, 6 runs (99 atoms): 1,401 to 1,451 s each on 4 vCPUs (AMD EPYC).", "r²SCAN relaxation of the glass in our DFT code, 6 runs (99 atoms): 182 to 562 s each on 16 vCPUs (AMD EPYC).", "levels of the glass in our DFT code, once with HSE06 and twice with dielectric-dependent PBE0, 6 runs (99 atoms): 435 to 839 s each on 16 vCPUs (AMD EPYC, Intel Xeon).", "melt and quench of the insulator on the channel with PET-MAD, 10 runs (241 atoms): 654 to 1,699 s each on 16 vCPUs (AMD EPYC, Intel Xeon).", "r²SCAN relaxation of the stack in our DFT code, 10 runs (241 atoms): 310 to 653 s each on 16 vCPUs (AMD EPYC, Intel Xeon)."]}